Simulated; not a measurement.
{"formula": "La2Se3", "space_group": "P2_1/m", "property": "phonon spectrum", "method": {"name": "harmonic phonons by finite displacements in r²SCAN+rVV10", "program": "The DFT code for the forces and phonopy 4.13 for the interpolation, with our own scripts for the force constants and sums", "known_error": "In our tests of r²SCAN on insulators without moments, the highest optical frequency at Γ, without any longitudinal shift, was typically 1.3% from the measured one (91 crystals) and the entropy at 298 K 1.2% (62), with nine in ten within about 6 and 4%, but one soft polar mode was 30% too low."}, "notes": ["The force constants are from frozen waves at 8 distinct wavevectors, on a superlattice that is at least 8 Å across.", "The LO–TO splitting is from Born charges and ε∞ found by perturbation theory with r²SCAN.", "The optical frequencies at Γ are without the shift of the longitudinal modes.", "On a superlattice under 10 Å across the displacements may be off by 5% or more, since it has few of the long waves on which they rest.", "The sums over the modes are given whether or not the crystal survives to each temperature, and leave out anharmonicity and thermal expansion.", "An instability between the calculated wavevectors could be missed, as could a weak one to a uniform strain.", "The Debye temperature is that of a Debye spectrum with the same mean frequency, and can lie far from the usual one, which rests on the sound waves.", "The dispersion's lines are in the reciprocal axes of the conventional cell, and run from Γ up to the wave that doubles the primitive cell. A point with * is interpolated, which is least sure for the lowest branches, and can make a real mode imaginary. At ζ = 0 the longitudinal modes have their shift for that direction. On a superlattice under 10 Å across, a low mode with * can be off by half or more, as one was in our test of HfVGe.", "Wavevectors q are in the reciprocal axes of the conventional cell."], "caution": "The crystal's structure or ground state is in some doubt; see the notes after the results.", "structure": {"cell": {"a": 8.346, "b": 4.262, "c": 8.511, "beta": 93.17}, "sites": [["La", "2e", 0.1878, 0.25, 0.1428], ["La", "2e", 0.2642, 0.25, 0.617], ["Se", "2e", 0.4853, 0.25, 0.3277], ["Se", "2e", 0.8214, 0.25, 0.1089], ["Se", "2e", 0.8829, 0.25, 0.6223]], "relaxed_in": "r²SCAN+rVV10", "starting_structure": "a calculated one from the Alexandria database"}, "values": {"has_imaginary_modes": false, "highest_frequency_cm-1": 239, "optical_frequencies_at_gamma_cm-1": [54, 56, 58, 71, 74, 86, 101, 106, 120, 121, 122, 124, 128, 129, 130, 131, 132, 134, 138, 139, 149, 156, 156, 164, 171, 200, 204], "highest_longitudinal_frequency_at_gamma_cm-1": 239, "frequencies_at_zone_boundary_cm-1": {"q = (1/2, 0, 0)": [30, 36, 43, 44, 61, 67, 68, 73, 81, 84, 104, 108, 118, 119, 122, 123, 127, 132, 133, 134, 135, 145, 147, 154, 165, 168, 175, 177, 197, 231], "q = (0, 0, 1/2)": [34, 37, 45, 46, 64, 65, 68, 79, 81, 99, 107, 110, 116, 118, 123, 127, 130, 132, 133, 133, 137, 140, 146, 148, 156, 160, 174, 184, 207, 220], "q = (1/2, 0, 1/2)": [37, 43, 49, 58, 60, 62, 68, 80, 90, 92, 103, 110, 112, 116, 119, 119, 126, 129, 133, 133, 141, 142, 145, 145, 160, 165, 176, 180, 213, 220], "q = (1/2, 1/2, 1/2)": [52, 52, 64, 64, 81, 81, 90, 90, 100, 100, 114, 114, 120, 120, 122, 122, 131, 131, 139, 139, 147, 147, 152, 152, 155, 155, 167, 167, 191, 191], "q = (1/2, 1/2, 0)": [56, 56, 64, 64, 71, 71, 95, 95, 99, 99, 105, 105, 119, 119, 124, 124, 132, 132, 137, 137, 144, 144, 148, 148, 165, 165, 169, 169, 192, 192], "q = (0, 1/2, 1/2)": [62, 62, 72, 72, 74, 74, 93, 93, 105, 105, 109, 109, 114, 114, 119, 119, 135, 135, 137, 137, 146, 146, 150, 150, 158, 158, 166, 166, 191, 191], "q = (0, 1/2, 0)": [64, 64, 69, 69, 74, 74, 88, 88, 104, 104, 111, 111, 115, 115, 121, 121, 131, 131, 135, 135, 145, 145, 151, 151, 158, 158, 170, 170, 193, 193]}, "dispersion_cm-1": {"(ζ, 0, 0)": {"ζ = 0": [0, 0, 0, 54, 56, 58, 71, 74, 86, 102, 106, 120, 122, 123, 124, 129, 130, 131, 131, 132, 138, 139, 148, 149, 156, 162, 164, 176, 204, 233], "ζ = 1/4*": [18, 21, 41, 49, 55, 63, 64, 74, 79, 101, 109, 112, 120, 122, 122, 124, 128, 130, 132, 133, 135, 142, 148, 152, 161, 167, 169, 176, 201, 232], "ζ = 1/2": [30, 36, 43, 44, 61, 67, 68, 73, 81, 84, 104, 108, 118, 119, 122, 123, 127, 132, 133, 134, 135, 145, 147, 154, 165, 168, 175, 177, 197, 231]}, "(0, ζ, 0)": {"ζ = 0": [0, 0, 0, 54, 57, 58, 71, 74, 86, 101, 106, 120, 121, 122, 124, 128, 129, 130, 132, 133, 134, 139, 149, 155, 156, 164, 171, 200, 204, 210], "ζ = 1/4*": [37, 45, 55, 71, 79, 81, 87, 90, 95, 101, 107, 113, 113, 116, 120, 122, 124, 125, 136, 136, 143, 144, 150, 151, 156, 159, 160, 192, 194, 205], "ζ = 1/2": [64, 64, 69, 69, 74, 74, 88, 88, 104, 104, 111, 111, 115, 115, 121, 121, 131, 131, 135, 135, 145, 145, 151, 151, 158, 158, 170, 170, 193, 193]}, "(0, 0, ζ)": {"ζ = 0": [0, 0, 0, 54, 56, 58, 71, 74, 86, 101, 106, 120, 122, 124, 125, 129, 130, 131, 131, 132, 138, 139, 149, 150, 156, 164, 170, 184, 204, 220], "ζ = 1/4*": [19, 23, 38, 53, 56, 60, 70, 72, 88, 103, 107, 116, 116, 120, 123, 127, 130, 132, 133, 133, 139, 140, 146, 148, 158, 161, 172, 184, 205, 220], "ζ = 1/2": [34, 37, 45, 46, 64, 65, 68, 79, 81, 99, 107, 110, 116, 118, 123, 127, 130, 132, 133, 133, 137, 140, 146, 148, 156, 160, 174, 184, 207, 220]}}, "density_of_states": {"bin_width_cm-1": 20, "percent_of_modes": [0, 2, 7, 12, 10, 17, 20, 18, 7, 5, 2, 1]}, "mean_frequency_cm-1": 120, "mean_frequency_by_element_cm-1": {"La": 108, "Se": 128}, "debye_temperature_of_the_mean_frequency_K": 230, "widest_gap_cm-1": 0, "zero_point_energy_meV_per_atom": 22.3, "vibrational_free_energy_meV_per_atom": {"50 K": 21, "100 K": 16, "200 K": -10, "298 K": -47, "600 K": -205, "1000 K": -474}, "vibrational_entropy_J_per_K_mol_atoms": {"50 K": 5.7, "100 K": 16.4, "200 K": 31.4, "298 K": 40.9, "600 K": 58.0, "1000 K": 70.7}, "isochoric_heat_capacity_J_per_K_mol_atoms": {"50 K": 10.8, "100 K": 19.3, "200 K": 23.3, "298 K": 24.2, "600 K": 24.8, "1000 K": 24.9}, "isochoric_specific_heat_at_298_K_J_per_g_K": 0.235, "mean_on_site_force_constant_N_per_m": {"La": 111, "Se": 83}, "rms_displacement_along_one_axis_at_298_K_Å": {"La": 0.093, "Se": 0.099}, "rms_displacement_along_one_axis_at_0_K_Å": {"La": 0.037, "Se": 0.044}, "rms_displacement_by_axis_at_298_K_Å": {"La": {"a": 0.102, "b": 0.086, "c": 0.089}, "Se": {"a": 0.099, "b": 0.097, "c": 0.101}}}, "measured": ["Measured on La2Se3 (Th3P4-defect structure, I-43d): Debye temperature 347 K.", "Measured on La2Se3 (Th3P4-defect structure, I-43d): Debye temperature 240 K.", "Measured on La2Se3 (I-43d): heat capacity 125.6 J/(mol K) (298.15 K, low-temperature calorimetry).", "Measured on La2Se3 (I-43d): heat capacity 25.12 J/(K·mol of atoms) (298.15 K, low-temperature calorimetry).", "Measured on La2Se3 (I-43d): heat capacity 30.013 cal/(mol K) (298 K).", "Measured on La2Se3 (I-43d): standard entropy 202.2 J/(mol K) (298.15 K, low-temperature calorimetry).", "Measured on La2Se3 (cubic, I-43d): standard entropy 202.2 J/(mol K) (298 K)."], "ground_state": {"method": "r²SCAN+rVV10", "program": "dft", "energy_above_hull_meV_per_atom": 76, "magnetic_order": "none"}, "notes_on_the_results": {"notes": ["The zone's boundary is listed only where a wave doubles the cell. The softest mode there has 59% of its kinetic energy on La and 41% on Se, and moves the atoms mostly along b.", "The spectrum has no gap wider than 6 cm⁻¹.", "The remaining notes are on the crystal's structure and ground state.", "The crystal lies 76 meV per atom above another structure of this formula, one built by analogy with a form of Pm₂Se₃, in space group Pnma.", "At its size, the gap in r²SCAN+rVV10 is typically 20 to 40% too narrow, by our tests, and can be under half the real one."]}, "run_times": {"this_property": ["r²SCAN+rVV10 single point (10 atoms, 96 k-points): 47 s on 4 vCPUs (Intel Xeon).", "r²SCAN+rVV10 single point, 82 runs: from 14 s (10 atoms, 96 k-points) to 65 s (20 atoms, 48 k-points) on 16 vCPUs, summing to 49 min.", "r²SCAN DFPT permittivity and Born charges with their ground state (10 atoms, 72 k-points, further k-points of its own for the field's response): 65 s on 16 vCPUs (Intel Xeon).", "phonopy, phonon spectrum and thermal properties from given force constants (10 atoms): 2 s on 4 vCPUs (Intel Xeon).", "phonopy, phonon density of states from given force constants (10 atoms): 2 s on 4 vCPUs (Intel Xeon).", "phonopy, phonon dispersion from given force constants (10 atoms): 1 s on 4 vCPUs (Intel Xeon).", "Together these used 13 vCPU-hours."]}}